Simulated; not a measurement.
{"formula": "CuZn2GaTe4", "space_group": "I-42m", "property": "electronic permittivity and Born charges", "method": {"name": "HSE06 perturbation theory, with the ions held, on the structure from r²SCAN+rVV10", "program": "dft", "known_error": "In our tests of HSE06 on 19 crystals without moments, the electronic permittivity was typically 2% from the measured one, and at worst 35% too low."}, "notes": ["The structure's stability wasn't tested in HSE06.", "The values leave out spin–orbit coupling.", "The remaining notes are on the crystal's structure and ground state.", "r²SCAN+rVV10 puts Cu's and Ag's filled d levels too high, so such a compound's gap is typically 0.6 to 1.1 eV too narrow, and can close.", "With spin–orbit coupling a gap in r²SCAN+rVV10 is usually too narrow, so it needn't be nearer the real one than the gap without."], "caution": "Some of these results are doubtful; see the notes after them.", "structure": {"cell": {"a": 6.043, "c": 12.049}, "sites": [["Cu", "2a", 0, 0, 0], ["Zn", "4d", 0, 0.5, 0.25], ["Ga", "2b", 0, 0, 0.5], ["Te", "8i", 0.245, 0.245, 0.1228]], "relaxed_in": "r²SCAN+rVV10", "starting_structure": "a calculated one from the Materials Project"}, "values": {"electronic_permittivity": null, "refractive_index": null, "principal_refractive_indices": null, "birefringence": null, "reflectance_below_the_gap": null, "electronic_polarisability_Å3_per_formula_unit": null, "electronic_permittivity_tensor": null, "born_charges_e": null}, "ground_state": {"method": "r²SCAN+rVV10", "program": "dft", "energy_above_hull_meV_per_atom": 5, "magnetic_order": "none"}, "notes_on_the_results": {"notes": ["The numbers that follow are only as calculated, and are too unsure to count as results. The response to a field didn't converge with the k-points of our usual mesh, and no finer one was run.", "Electronic permittivity ε∞, with the ions held: 7.90 in the plane of a and b and 7.80 along c, with a mean of 7.86. Well below the gap and above the vibrations, the mean gives a refractive index of 2.804, and the birefringence is 0.017, with the lower index for a field along c.", "Born charges in e, as means over directions: Cu +0.77, Zn +2.01, Ga +2.55, Te −1.83 (principal values −2.15, −1.93 and −1.42).", "Where the gap without exact exchange is narrow or closed, as it is here, HSE06's electronic permittivity can be far off."]}, "run_times": {"this_property": ["HSE06 single point (8 atoms, 36 k-points): 75 s on 16 vCPUs (AMD EPYC).", "HSE06 DFPT permittivity and Born charges with their ground state (8 atoms, 36 k-points): 10 min on 16 vCPUs (AMD EPYC).", "Together these used 3.1 vCPU-hours."]}}